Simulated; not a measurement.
{"formula": "SrMg2Zn2Ge2", "space_group": "R-3m", "property": "relaxed structure and formation energy", "method": {"name": "r²SCAN", "program": "dft", "known_error": "On alloys and other crystals with few anions or none in our tests, it missed measured formation enthalpies by 0.05 eV per atom and volumes by 1.5% on average. Its competing phases and elements may have used any of our builds. Put on one zero, their energies agreed within 0.13 meV per atom in nine of ten, but about one magnetic run in fifty ended in another state."}, "notes": ["A learned potential took the relaxation's first steps, and DFT finished it. No distortion of lower symmetry was looked for, except any that an order of spins or orbitals brings, so the crystal may be unstable against one.", "The hull is built from a list of measured and predicted phases of these elements, in the same method. Most of those were relaxed by a learned potential and then loosely by DFT, which in a few left the potential's cell as it was.", "The states at the Fermi level are averaged over about 0.1 eV.", "Our list of phases has no other structure of this formula, so none was compared."], "structure": {"cell": {"a": 4.456, "c": 25.21}, "sites": [["Sr", "3a", 0, 0, 0], ["Mg", "6c", 0, 0, 0.1396], ["Zn", "6c", 0, 0, 0.4456], ["Ge", "6c", 0, 0, 0.252]], "relaxed_in": "r²SCAN", "before_relaxation": {"source": "a calculated one from the Alexandria database", "space_group": "R-3m", "cell": {"a": 4.527, "c": 25.165}, "sites": [["Sr", "3a", 0, 0, 0], ["Mg", "6c", 0, 0, 0.1393], ["Zn", "6c", 0, 0, 0.4427], ["Ge", "6c", 0, 0, 0.2522]]}}, "values": {"formation_energy_eV_per_atom": -0.304, "energy_above_hull_meV_per_atom": 132, "cohesive_energy_eV_per_atom": 2.58, "band_gap_eV": 0.0, "states_at_fermi_level_per_eV_per_atom": 0.2, "unenhanced_sommerfeld_coefficient_mJ_per_K2_per_mol_of_atoms": 0.46, "density_g_per_cm3": 4.74, "volume_Å3_per_atom": 20.64, "magnetic_order": "none", "dimensions_of_bonding": 3, "is_polar": false, "nearest_neighbours_Å": {"Mg–Zn": 2.66, "Zn–Ge": 2.69, "Sr–Ge": 3.29}, "neighbours": {"Sr": "6 Ge at 3.29 Å and 2 Mg at 3.52 Å", "Mg": "3 Zn at 2.66 Å, 4 Ge (1 at 2.83 and 3 at 2.96 Å), 3 Mg at 2.91 Å and 1 Sr at 3.52 Å [3 more Zn at 3.29 Å]", "Zn": "3 Mg at 2.66 Å, 3 Ge at 2.69 Å and 1 Zn at 2.74 Å", "Ge": "3 Zn at 2.69 Å, 4 Mg (1 at 2.83 and 3 at 2.96 Å) and 3 Sr at 3.29 Å"}, "shortest_distances_of_other_pairs_Å": {"Sr–Zn": 3.82}, "lowest_mixture_of_other_formulas": [{"formula": "Mg2Ge", "space_group": "Fm-3m", "share_of_atoms": 0.429, "formation_energy_eV_per_atom": -0.351, "structure_is_from": "the Materials Project"}, {"formula": "SrZnGe", "space_group": "P6_3/mmc", "share_of_atoms": 0.361, "formation_energy_eV_per_atom": -0.63, "structure_is_by_analogy": true}, {"formula": "Sr4Zn51", "space_group": "R-3", "share_of_atoms": 0.154, "formation_energy_eV_per_atom": -0.219, "structure_is_from": "the Materials Project"}, {"formula": "SrZn2Ge2", "space_group": "I4/mmm", "share_of_atoms": 0.056, "formation_energy_eV_per_atom": -0.42, "structure_is_from": "the Materials Project"}], "energy_above_that_mixture_meV_per_atom": 132}, "notes_on_the_results": {"notes": ["The formation energy is relative to fcc Sr (ferromagnetic in r²SCAN, unlike the real metal; the moments lower that metal by about 8 meV per Sr atom), hcp Mg, hcp Zn and diamond Ge.", "No moments survive from a start with parallel spins.", "Its electrons could fill whole bands, but these overlap the next by at least 1.21 eV."]}, "run_times": {"relaxation_and_ground_state": ["The learned potential PET-MAD, first guess at the structure, which DFT may not use (7 atoms): 14 s on 4 vCPUs (AMD EPYC).", "r²SCAN single point, 4 runs (7 atoms): from 8 s (256 k-points, light settings) to 14 s (722 k-points) on 4 vCPUs (Intel Xeon), summing to 46 s.", "r²SCAN relaxation (7 atoms, 338 k-points, 5 steps): 16 s on 4 vCPUs (Intel Xeon).", "r²SCAN relaxation (7 atoms, 722 k-points, 3 steps): 4 s on 16 vCPUs (AMD EPYC).", "r²SCAN single point with band energies (7 atoms, 392 k-points, bands at 180 k-points): 4 s on 16 vCPUs (AMD EPYC).", "Together these used 7.2 vCPU-minutes."]}}